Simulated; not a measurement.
{"formula": "LaV2Al20", "space_group": "Fd-3m", "property": "phonon spectrum", "method": {"name": "harmonic phonons by finite displacements in r²SCAN", "program": "The DFT code for the forces and phonopy 4.13 for the interpolation, with our own scripts for the force constants and sums", "known_error": "In our tests on crystals that r²SCAN makes metals without moments, the entropy at 298 K was typically 2% from the measured one and at worst 13% too low (13 crystals), the highest optical frequency at Γ, without any longitudinal shift, typically 4% and at worst 14% (14), and the zone's boundary wasn't tested."}, "notes": ["The force constants are from frozen waves at 3 distinct wavevectors, on a superlattice that is at least 20 Å across.", "The electrons are smeared by 0.15 eV, which weakens any anomaly that comes from the Fermi surface.", "The sums over the modes are given whether or not the crystal survives to each temperature, and leave out anharmonicity, thermal expansion and the electrons' part.", "The k-points can move a metal's low modes far: in our tests a denser mesh raised one by half in one metal, and made a large imaginary one real in another.", "An instability that the Fermi surface causes between the calculated wavevectors could be missed, as could a weak one to a uniform strain.", "The Debye temperature is that of a Debye spectrum with the same mean frequency, and can lie far from the usual one, which rests on the sound waves.", "The dispersion's lines are in the reciprocal axes of the conventional cell, and run from Γ up to the wave that doubles the primitive cell. A point with * is interpolated, which is least sure for the lowest branches, and can make a real mode imaginary. Only the lowest and the highest modes are listed, and … stands for the rest."], "structure": {"origin_choice": 2, "cell": {"a": 14.488}, "sites": [["La", "8a", 0.125, 0.125, 0.125], ["V", "16d", 0.5, 0.5, 0.5], ["Al", "16c", 0, 0, 0], ["Al", "48f", 0.4874, 0.125, 0.125], ["Al", "96g", 0.0584, 0.0584, 0.3268]], "relaxed_in": "r²SCAN", "starting_structure": "a measured one from the Crystallography Open Database"}, "values": {"has_imaginary_modes": false, "highest_frequency_cm-1": 431, "optical_frequencies_at_gamma_cm-1": [92, 92, 92, 96, 96, 96, 105, 105, 105, 110, 110, 110, 115, 115, 115, 117, 117, 117, 124, 124, 124, 161, 161, 163, 163, 167, 167, 167, 173, 173, 173, 175, 175, 175, 180, 180, 180, 182, 182, 182, 193, 193, 195, 199, 199, 199, 201, 201, 201, 209, 209, 214, 214, 214, 227, 227, 227, 233, 233, 233, 240, 240, 240, 244, 244, 244, 246, 246, 246, 258, 258, 258, 258, 258, 258, 258, 258, 258, 259, 260, 260, 260, 263, 263, 263, 265, 265, 265, 269, 271, 283, 283, 283, 287, 287, 289, 289, 289, 303, 305, 305, 305, 306, 306, 306, 311, 311, 311, 311, 311, 328, 328, 328, 330, 330, 330, 330, 330, 357, 357, 357, 360, 360, 360, 371, 378, 390, 390, 390, 406, 406, 406, 431, 431, 431], "frequencies_at_zone_boundary_cm-1": {"L": [73, 73, 78, 78, 96, 97, 97, 102, 102, 102, 105, 106, 108, 108, 109, 112, 118, 118, 118, 122, 122, 136, 136, 137, 137, 139, 159, 159, 165, 165, 167, 170, 170, 172, 173, 173, 173, 173, 175, 184, 184, 185, 187, 187, 193, 193, 194, 198, 198, 199, 199, 202, 209, 209, 212, 218, 218, 220, 222, 222, 224, 224, 228, 228, 231, 241, 242, 242, 242, 244, 244, 248, 249, 251, 254, 256, 257, 257, 259, 259, 260, 264, 264, 265, 265, 271, 271, 271, 271, 272, 272, 272, 273, 274, 274, 282, 282, 284, 290, 294, 294, 299, 299, 299, 299, 300, 307, 307, 311, 314, 316, 318, 318, 319, 322, 322, 338, 338, 344, 344, 346, 346, 358, 360, 366, 366, 370, 379, 379, 385, 385, 391, 405, 405, 414, 418, 427, 427], "X": [82, 82, 93, 93, 94, 94, 96, 96, 100, 100, 106, 106, 108, 108, 108, 108, 111, 111, 124, 124, 129, 129, 143, 143, 147, 147, 147, 147, 159, 159, 166, 166, 171, 171, 172, 172, 173, 173, 183, 183, 183, 183, 187, 187, 188, 188, 198, 198, 203, 203, 204, 204, 207, 207, 213, 213, 218, 218, 227, 227, 228, 228, 233, 233, 235, 235, 238, 238, 239, 239, 244, 244, 247, 247, 250, 250, 252, 252, 252, 252, 253, 253, 257, 257, 260, 260, 268, 268, 269, 269, 276, 276, 283, 283, 289, 289, 290, 290, 294, 294, 295, 295, 301, 301, 303, 303, 305, 305, 305, 305, 316, 316, 318, 318, 323, 323, 345, 345, 348, 348, 352, 352, 355, 355, 365, 365, 374, 374, 378, 378, 387, 387, 408, 408, 416, 416, 425, 425]}, "dispersion_cm-1": {"(ζ, 0, 0)": {"ζ = 0": [0, 0, 0, 92, 92, 92, 96, 96, 96, 105, 105, 105, 110, 110, 110, 115, 115, 115, 117, 117, 117, 124, 124, 124, 161, 161, 163, 163, 167, 167, 167, 173, 173, 173, 175, 175, 175, 180, 180, 180, "…", 371, 378, 390, 390, 390, 406, 406, 406, 431, 431, 431], "ζ = 1/2*": [50, 50, 78, 92, 95, 95, 96, 96, 101, 101, 101, 103, 109, 109, 113, 113, 113, 114, 115, 117, "…", 390, 390, 406, 406, 407, 427, 428, 428], "ζ = 1": [82, 82, 93, 93, 94, 94, 96, 96, 100, 100, 106, 106, 108, 108, 109, 109, 111, 111, 124, 124, 129, 129, 143, 143, 147, 147, 147, 147, 159, 159, "…", 378, 378, 387, 387, 408, 408, 416, 416, 425, 425]}, "(ζ, ζ, 0)": {"ζ = 0": [0, 0, 0, 92, 92, 92, 96, 96, 96, 105, 105, 105, 110, 110, 110, 115, 115, 115, 117, 117, 117, 124, 124, 124, 161, 161, 163, 163, 167, 167, 167, 173, 173, 173, 175, 175, 175, 180, 180, 180, "…", 371, 378, 390, 390, 390, 406, 406, 406, 431, 431, 431], "ζ = 1/2*": [63, 69, 91, 92, 94, 95, 98, 98, 99, 99, 104, 104, 108, 109, 114, 114, "…", 407, 410, 422, 426, 427], "ζ = 1": [82, 82, 93, 93, 94, 94, 96, 96, 100, 100, 106, 106, 108, 108, 109, 109, 111, 111, 124, 124, 129, 129, 143, 143, 147, 147, 147, 147, 159, 159, "…", 378, 378, 387, 387, 408, 408, 416, 416, 425, 425]}, "(ζ, ζ, ζ)": {"ζ = 0": [0, 0, 0, 92, 92, 92, 96, 96, 96, 105, 105, 105, 110, 110, 110, 115, 115, 115, 117, 117, 117, 124, 124, 124, 161, 161, 163, 163, 167, 167, 167, 173, 173, 173, 175, 175, 175, 180, 180, 180, "…", 371, 378, 390, 390, 390, 406, 406, 406, 431, 431, 431], "ζ = 1/4*": [42, 42, 72, 92, 92, 94, 96, 96, 100, 103, 103, 104, 109, 109, 110, 110, 115, 115, 121, 121, 122, 123, 123, "…", 390, 406, 406, 408, 427, 429, 429], "ζ = 1/2": [73, 73, 78, 78, 96, 97, 97, 102, 102, 102, 105, 106, 108, 108, 109, 112, 118, 118, 119, 122, 122, 136, 136, "…", 391, 405, 405, 414, 418, 427, 427]}}, "density_of_states": {"bin_width_cm-1": 25, "percent_of_modes": [0, 0, 1, 5, 10, 2, 8, 10, 8, 10, 12, 9, 8, 4, 5, 3, 3, 1]}, "mean_frequency_cm-1": 238, "mean_frequency_by_element_cm-1": {"La": 120, "V": 264, "Al": 241}, "debye_temperature_of_the_mean_frequency_K": 456, "widest_gap_cm-1": 14, "branch_groups": [{"branches": 132, "range_cm-1": [0, 391], "kinetic_energy_percent": {"Al": 87}}, {"branches": 6, "range_cm-1": [405, 431], "kinetic_energy_percent": {"Al": 83, "V": 17}}], "zero_point_energy_meV_per_atom": 44.2, "vibrational_free_energy_meV_per_atom": {"50 K": 44, "100 K": 42, "200 K": 30, "298 K": 9, "600 K": -98, "1000 K": -297}, "vibrational_entropy_J_per_K_mol_atoms": {"50 K": 1.2, "100 K": 6.0, "200 K": 16.7, "298 K": 25.1, "600 K": 41.4, "1000 K": 53.9}, "isochoric_heat_capacity_J_per_K_mol_atoms": {"50 K": 3.4, "100 K": 11.1, "200 K": 19.4, "298 K": 22.1, "600 K": 24.2, "1000 K": 24.7}, "isochoric_specific_heat_at_298_K_J_per_g_K": 0.652, "mean_on_site_force_constant_N_per_m": {"La": 135, "V": 227, "Al": 105}, "rms_displacement_along_one_axis_at_298_K_Å": {"La": 0.07, "V": 0.06, "Al": 0.093}, "rms_displacement_along_one_axis_at_0_K_Å": {"La": 0.033, "V": 0.038, "Al": 0.056}}, "measured": ["Measured: Debye temperature 525 K (CeCr2Al20-type cubic, ceramic, calorimetric, heat capacity).", "Measured: Debye temperature 430 K (CeCr2Al20-type cubic, powder, calorimetric, heat capacity)."], "ground_state": {"method": "r²SCAN", "program": "dft", "energy_above_hull_meV_per_atom": 0, "magnetic_order": "none"}, "notes_on_the_results": {"notes": ["The zone's boundary is listed only where a wave doubles the cell. The softest mode there has 82% of its kinetic energy on Al and 13% on V, and moves the atoms mostly across the wavevector. Al moves furthest."]}, "run_times": {"this_property": ["r²SCAN single point, 37 runs: from 19 s (46 atoms, 128 k-points) to 4.9 min (92 atoms, 64 k-points) on 16 vCPUs, summing to 2.0 h.", "phonopy, phonon spectrum and thermal properties from given force constants (46 atoms): 2 s on 4 vCPUs (AMD EPYC).", "phonopy, phonon density of states from given force constants (46 atoms): 2 s on 4 vCPUs (AMD EPYC).", "phonopy, phonon dispersion from given force constants (46 atoms): 2 s on 4 vCPUs (AMD EPYC).", "Together these used 32 vCPU-hours."]}}